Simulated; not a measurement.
{"formula": "Li3N", "space_group": "P6/mmm", "property": "a first look at the mean thermal expansion and, from orthorhombic up, each axis's", "method": {"name": "quasi-harmonic phonons in a learned potential, starting from the crystal as relaxed in r²SCAN", "program": "the learned potential PET-MAD", "settings": {"potential": "PET-MAD"}, "in_general": "The potential, not DFT, relaxes the crystal, whose phonons are calculated with it pulled and pushed. Grüneisen's relation gives the expansion, at the volume of 0 K. A potential's phonons can change erratically with strain. Which axis expands most is often wrong. The potential gives the forces and stresses. Our own scripts relax the crystal and take its compliance and force constants by finite differences, phonopy interpolates those, and the scripts sum over the modes."}, "caution": "Some of these results are doubtful; see the notes after them.", "values": {"mean_linear_thermal_expansion_at_300_K_by_a_learned_potential_in_10⁻⁶/K": null, "mean_linear_thermal_expansion_from_300_to_1000_K_by_a_learned_potential_in_10⁻⁶/K": null, "mean_Grüneisen_parameter_at_300_K_by_a_learned_potential": null, "thermal_pressure_coefficient_at_300_K_by_a_learned_potential_in_MPa/K": null, "Reuss_bulk_modulus_at_300_K_by_a_learned_potential_in_GPa": null, "heat_capacity_at_constant_pressure_at_300_K_by_a_learned_potential_in_J/(K·mol_of_atoms)": null, "thermal_expansion_along_a_at_300_K_by_a_learned_potential_in_10⁻⁶/K": null, "thermal_expansion_along_b_at_300_K_by_a_learned_potential_in_10⁻⁶/K": null, "thermal_expansion_along_c_at_300_K_by_a_learned_potential_in_10⁻⁶/K": null}, "structure": {"cell": {"a": 3.61, "c": 3.856}, "sites": [["Li", "1a", 0, 0, 0], ["Li", "2d", "1/3", "2/3", 0.5], ["N", "1b", 0, 0, 0.5]], "relaxed_in": "r²SCAN", "starting_structure": "a measured one from the Crystallography Open Database"}, "notes_on_the_results": {"notes": ["Thermal expansion, quasi-harmonic to first order, in the learned potential PET-MAD, which learned r²SCAN: not settled, since on a structure that the potential relaxed and DFT didn't, the crystal's phonons, averaged over its pulls and pushes, have an imaginary mode of 135i cm⁻¹ at q = (0.03, 0, 0.03), which has 100% of its kinetic energy on Li. It may be unstable, or turn so under a slight strain, but a potential can also invent such a mode. Here q is in the reciprocal axes of the conventional cell."]}, "run_times": {"this_calculation": ["The learned potential PET-MAD, relaxation (4 atoms): 11 s on 4 vCPUs (Intel Xeon).", "The learned potential PET-MAD, relaxation, and quasi-harmonic phonons in supercells (4-atom unit cell): 1.9 min on 4 vCPUs (Intel Xeon).", "Together these used 8.3 vCPU-minutes."]}}